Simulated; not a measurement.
{"formula": "Sc6AgGa5", "space_group": "Cmmm", "property": "optical response and colour of a metal", "method": {"name": "r²SCAN", "program": "dft", "known_error": "In our tests on 21 metals, its reflectance near 633 nm missed the measured one by 4 percentage points in the median, but by 19 to 28 in copper, TiN and AuAl₂, and in an earlier test by 38 in VN."}, "notes": ["The spectrum is that of independent particles, without local fields or spin–orbit coupling. The free electrons' damping isn't calculated, but taken as 0.1 eV. The transitions between bands are smeared by 0.1 eV, and their lifetimes, which would smooth peaks and dips, are left out.", "A reflectance is a flat surface's at normal incidence, and the colour is that of its mirror reflection in daylight. They and ε are means over polarisations. The film is free-standing and has that mean ε, and the sunlight is AM1.5G. The sphere is far smaller than the wavelength, and a value for a range is a mean over photon energy.", "The lowest plasmon is taken as the first energy at which ε₁ rises through zero with an ε₂ under 2, or under 5 if that zero is sharp. The strongest peak of energy loss can lie far higher. Over 8 eV ε₁ often grazes zero, so the plasmon can be many eV wide, and another zero could have counted. Its energy hasn't been tested against measurement."], "structure": {"cell": {"a": 4.751, "b": 14.287, "c": 6.687}, "sites": [["Sc", "4k", 0, 0, 0.2552], ["Sc", "8n", 0, 0.3312, 0.2498], ["Ag", "2b", 0.5, 0, 0], ["Ga", "2c", 0.5, 0, 0.5], ["Ga", "4i", 0, 0.16, 0], ["Ga", "4j", 0, 0.1659, 0.5]], "relaxed_in": "r²SCAN", "starting_structure": "a calculated one from the Alexandria database"}, "values": {"unscreened_plasma_energy_of_free_electrons_eV": 2.62, "least_unscreened_plasma_energy_over_polarisations_eV": 2.52, "polarisation_of_plasmon_and_onset": "none, as they are those of the mean ε", "lowest_plasmon_eV": 13.89, "interband_onset_eV": null, "reflectance_percent": {"450 nm": 52, "550 nm": 55, "633 nm": 57, "650 nm": 57}, "permittivity_at_633_nm": {"ε1": 0.16, "ε2": 25}, "interband_ε2": {"0.5 eV": 20, "0.75 eV": 18, "1 eV": 22, "1.25 eV": 37, "1.5 eV": 32, "2 eV": 24, "3 eV": 14, "5 eV": 8.9}, "colour_CIELAB": {"L*": 79, "a*": 1, "b*": 3, "C*": 3}, "sunlight_absorbed_by_an_opaque_piece_percent": 45, "daylight_through_a_10_nm_film_percent": 21, "width_of_hyperbolic_range_eV": 0.0, "absorption_of_a_small_sphere_in_water_um2_per_um3": {"400 to 700 nm": 15, "700 to 1350 nm": 3.7}, "mean_interband_ε2_from_800_to_2500_nm": 26}, "ground_state": {"method": "r²SCAN", "program": "dft", "energy_above_hull_meV_per_atom": 34, "magnetic_order": "none"}, "notes_on_the_results": {"notes": ["The free electrons' plasma energy is 2.62 eV (2.5 along a, 2.6 along b and 2.7 along c). The mean ε₁ first rises through zero at 0.60 eV, but with an ε₂ of 20 that is too damped to count as a plasmon. The lowest zero that is sharp, or has little loss, is the plasmon at 13.89 eV.", "Up to 8 eV, the mean ε₂ of the transitions between bands has local peaks of 38 at 1.3 eV and 11 at 5.5 eV. It is already over 1 at 0.3 eV, the lowest energy that is looked at, so no onset is given. A clear window, in which it stays under 1 just above the plasmon, is looked for only where the plasmon lies under 5 eV.", "At 633 nm, by axis, ε is 0.65 + 24i along a, −0.81 + 25i along b and 0.64 + 27i along c.", "The absorption of a small sphere of it in water has no strong, clear peak between 0.5 and 5 eV, but rises to 52 μm² per μm³ by 5 eV. The sphere's plasmon needs ε₁ near −3.5 and a small ε₂.", "From 4.61 eV to 5.27 eV, ε₁ is negative for one polarisation and positive for another, and that is the widest of several such stretches. But to count as hyperbolic it has to be larger in size than ε₂ in both, and no such range is 0.05 eV wide. Within that stretch it comes nearest at 5.05 eV, where ε is 0.14 + 9.1i along a, 0.47 + 9.0i along b and −0.48 + 9.0i along c."]}, "run_times": {"this_property": ["r²SCAN single point with independent-particle optics (12 atoms, 270 k-points, 135-point k-mesh for the optics, 173 bands, k·p interpolation between the k-points): 95 s on 4 vCPUs (AMD EPYC)."]}}